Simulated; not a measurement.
{"material": "perovskite NaTaO₃, as a (001) film at −2% biaxial strain", "wanted": "its permittivity, soft modes and gap, as a capacitor's dielectric", "series": ["perovskite ATaO₃, as a (001) film at −2% biaxial strain: A changes", "perovskite NaTaO₃, as a (001) film under biaxial strain: the strain changes", "perovskite NaTaO₃, as a (hkl) film at −2% biaxial strain: the film's plane changes"], "method": "Plane-wave PAW DFT in VASP 6.6.1 (a patched build, r10), at 0 K and without spin, in a neutral periodic cell, Na₄Ta₄O₁₂. It has a cutoff of 600 eV, mostly the GW potentials, a correction for Pulay stress, and 16 k-points, moved a quarter of a step off Γ. The learned potential PET-MAD searched for distortions from 34 shaken starts, in 2 orientations, and PBEsol relaxed its lowest 2 minima and went on from the lowest. Each functional relaxed the atoms and the lattice itself, and went on downhill wherever a vibration at Γ was unstable, alone or with a strain, whose stiffness was taken from the learned potential. So only distortions with this cell's period were tried. The film is a bulk cell with no surfaces, which can stretch and shear out of its plane. Its strain is counted from the stress-free cell's lattice in the same functional, made cubic at its own volume, and is positive in tension. Force constants are by central differences: along all 57 directions in PBEsol, and along the soft and polar ones (15 in r²SCAN+rVV10 and 13 in the LDA) in the others, with PBEsol's between the rest. Optical permittivities and Born charges are by perturbation theory, which VASP doesn't have for meta-GGAs. So each permittivity that is labelled r²SCAN+rVV10 has that functional's structure and forces, but PBEsol's optical part and Born charges on that structure. For fields of 1 MV/cm, the atoms are relaxed at fixed strain under the field's forces on their zero-field Born charges, with the symmetry that the field leaves. Gaps are on a finer mesh through Γ. A hybrid's is for the r²SCAN+rVV10 structure, as PBEsol's gap there plus the hybrid's change from it on a coarse mesh. The dielectric-dependent hybrid is PBE0 with its share of exact exchange set to 1 over PBEsol's mean optical permittivity there. In r²SCAN+rVV10 the force on an atom of Na has a numerical ripple as it crosses the real-space grid. That was measured by sliding the whole crystal rigidly, at one k-point, and taken off the force constants, though some of it remains in the structure and in the values in a field. ", "definitions": "Permittivities are relative and at fixed strain, for one domain with classical ions at 0 K, and have no part from moving walls, hopping defects or carriers. a, b and c are the conventional axes of the ideal perovskite structure, as this cell deforms them. Where it shears them, values along a, b and c are along the three perpendicular directions that lie nearest to them. A mean is a third of the trace. A numerical range is for every force constant being 0.1 eV/Å² stiffer or softer, and a permittivity is given as over a value where a direction that carries a dipole is too flat to resolve. The permittivity between two fields is the change in electric displacement over the change in field, each applied to the relaxed cell. An axis's soft mode is the lowest transverse vibration that gives at least a tenth of the ions' permittivity along it, or else the one that gives most. Where several give about a tenth, a slight change in the forces can change which that is. Even with no strain, a film's plane can split equal vibrations, and so their share. A negative frequency is an imaginary one. A polar distortion is one that allows a polarisation which the ions on their ideal sites wouldn't, and may be only a dopant's off-centring. Shifts are from the nearest ideal sites, less the anions' mean shift. Their polarisation has no part from the electrons, and includes that of the atoms that move around a dopant or vacancy, which isn't ferroelectricity. Space groups hold within 0.012 Å, and coordinations are Hoppe's effective ones. A cell's framework is the bonds of the cations on Ta's sites, up to 1.3 times each one's mean length. The cell counts as its phase while it keeps most of the ideal framework's bonds, gains few others, and keeps roughly its shape, so it may be tilted, distorted, or rebuilt around a dopant.", "known_errors": ["Against measurements, where the first method is judged by marks that were set beforehand. In these checks alone, a cell with any polar distortion counts as having a 1/ε of 0, since none of the measured crystals is ferroelectric.", "1/ε of titanates and KTaO₃ at room temperature, in r²SCAN+rVV10, PBEsol and the LDA: 5 values are off by a mean 46%, 61% and 32%, or with signs −43%, −61% and −12% (mark 20%). That misses. Scored again afterwards, with each polar cell's own permittivity: 5 values are off by a mean 36%, 42% and 32%, or with signs −33%, −41% and −12%.", "1/ε of rutile, titanates and BaZrO₃ under 50 K, in r²SCAN+rVV10, PBEsol and the LDA: 6 values are off by a mean 32%, 49% and 31%, or with signs −27%, −49% and −2.7% (mark 20%). That misses.", "1/ε between undoped oxides or their axes, in r²SCAN+rVV10, PBEsol and the LDA: 20 changes are off by 23%, 24% and 26% of their mean size (mark 50%); the sign is right in 20, 20 and 20 of 20 (mark 80%). That passes. Scored again afterwards, with each polar cell's own permittivity: 20 changes are off by 24%, 26% and 26% of their mean size; the sign is right in 20, 19 and 20 of 20.", "Whether a crystal, alloy or strained film is ferroelectric when cold, in r²SCAN+rVV10, PBEsol and the LDA: it's right in 17, 15 and 17 of 19 (mark 80%). That passes.", "Anatase's soft mode under strain, with no measurement on strained rutile, in r²SCAN+rVV10, PBEsol and the LDA: 3 changes are off by 113%, 121% and 62% of their mean size (mark 50%); the sign is right in 3, 3 and 3 of 3 (mark 100%). That misses.", "SrTiO₃'s permittivity between ±1 MV/cm at room temperature, from a fit that is probably extrapolated, and which of two directions in rutile a field lowers more, in r²SCAN+rVV10, PBEsol and the LDA: 1 value is off by 39%, 54% and 17%, or with signs 39%, 54% and 17% (mark 30%); the sign is right in 1, 1 and 1 of 1 (mark 100%). That misses.", "Undoped oxides' soft modes at room temperature, in r²SCAN+rVV10, PBEsol and the LDA: 11 values are off by a mean 17%, 27% and 15%, or with signs −14%, −27% and −9% (mark 15%). That misses.", "Lattice constants from rutile to RuO₂, IrO₂ and SnO₂, in r²SCAN+rVV10, PBEsol and the LDA: 6 changes are off by 10%, 17% and 16% of their mean size (mark 20%); the sign is right in 6, 6 and 6 of 6 (mark 100%). That passes.", "Undoped oxides' lattice constants at room temperature, in r²SCAN+rVV10, PBEsol and the LDA: 12 values are off by a mean 0.2%, 0.3% and 1.2%, or with signs −0.2%, −0.3% and −1.2% (mark 0.5%). That passes.", "Undoped oxides' optical permittivity, which for the first method is PBEsol's on its structure, in r²SCAN+rVV10, PBEsol and the LDA: 7 values are off by a mean 15%, 16% and 15%, or with signs 15%, 16% and 15% (mark 10%). That misses.", "Undoped oxides' gaps, mostly optical ones, in HSE06, the dielectric-dependent hybrid, r²SCAN+rVV10, PBEsol and the LDA: 18 values are off by a mean 8%, 6%, 29%, 42% and 40%, or with signs −2.6%, 3.0%, −29%, −42% and −40% (mark 10%); 11 changes are off by 38%, 20%, 38%, 48% and 43% of their mean size (mark 50%); the sign is right in 10, 11, 10, 9 and 10 of 11 (mark 80%). That passes.", "A ferroelectric cell's permittivity is that of one frozen domain. So a dopant or strain that makes it more polar can lower it here, and yet raise it at room temperature, by bringing the Curie point nearer. No such permittivity has a check against measurements.", "A finer k-mesh moved a soft mode's force constant by up to 0.1 eV/Å² in rutile, anatase and SrTiO₃, which is about 3% of a permittivity of 100, and 30% of one of 1,000. Equivalent axes can differ by as much. Four cases were repeated whole on finer meshes, which moved their gaps by under 1%.", "In the first 63 repeats in Quantum ESPRESSO, with other potentials, PBEsol's 1/ε differed by a median 3%. Soft crystals differed more: KTaO₃'s permittivity was about 330 here and 2,500 there, and BaO's 109 and 75.", "The learned potential slightly favours polar forms. Of the first 135 cells that were searched again from another seed, two ended lower, by 1 and 4 meV per formula unit. "], "doubts": ["Some of these results are doubtful; see the notes after them."], "optical_permittivity_along_a_b_c": {"LDA": [5.32, 5.32, 5.34]}, "its_share_of_the_ions'_permittivity": {"r²SCAN+rVV10": [0.27, 0.27, 0.89], "LDA": [0.27, 0.27, 0.81]}, "gap_eV": {"r²SCAN+rVV10": 3.27, "LDA": 2.72, "HSE06": 4.26, "dielectric-dependent hybrid": 4.48}, "dielectric-dependent_hybrid's_share_of_exact_exchange": 0.189, "space_group": {"r²SCAN+rVV10": "Pnma", "PBEsol": "Pnma", "LDA": "Pnma"}, "a_b_c_A": {"r²SCAN+rVV10": [3.79, 3.79, 3.907], "LDA": [3.77, 3.77, 3.891]}, "angles_deg": {"r²SCAN+rVV10": [90.0, 90.0, 90.0], "LDA": [90.0, 90.0, 90.0]}, "volume_per_formula_unit_A3": {"r²SCAN+rVV10": 56.12, "LDA": 55.3}, "as_a_film": {"normal_along_a_b_c": [0.0, 0.0, 1.0], "energy_over_the_stress-free_cell_meV_per_formula_unit": {"r²SCAN+rVV10": 50.9, "LDA": 47.8}}, "what_explains_them_in_r²SCAN+rVV10": {"by_element": {"Na": {"shortest_bond_A": 2.315, "coordination": 7.2, "largest_shift_A": 0.16}, "Ta": {"shortest_bond_A": 1.959, "coordination": 6.0, "largest_shift_A": 0.0}, "O": {"largest_shift_A": 0.5}}, "framework's_bonds": {"ideal": 24, "lost": 0, "new": 0}, "valence_edge": {"elements'_shares": {"O": 0.98}}, "conduction_edge": {"elements'_shares": {"Ta": 0.95, "O": 0.05}}}, "wholly_in_r²SCAN+rVV10": {"method": "The same structure and force constants, with r²SCAN+rVV10's own optical permittivity and Born charges, from finite fields on a k-mesh of their own. In tests in PBEsol, such meshes made the optical permittivity 2 to 3% too low.", "optical_permittivity_along_a_b_c": [4.73, 4.73, 4.74]}, "r²SCAN+rVV10_structure": {"cell_A": [[3.79, 3.79, 0.0], [3.79, -3.79, 0.0], [0.0, 0.0, -7.815]], "fractional_positions": {"Na": "0.0000 0.9701 0.5000; 0.0000 0.0299 0.0000; 0.5000 0.4701 0.5000; 0.5000 0.5299 0.0000", "Ta": "0.0000 0.5000 0.7500; 0.0000 0.5000 0.2500; 0.5000 0.0000 0.7500; 0.5000 0.0000 0.2500", "O": "0.0660 0.5178 0.5000; 0.9340 0.4822 0.0000; 0.3066 0.3062 0.7840; 0.4340 0.0178 0.5000; 0.3066 0.3062 0.2160; 0.5660 0.9822 0.0000; 0.1934 0.8062 0.7840; 0.1934 0.8062 0.2160; 0.8066 0.1938 0.7160; 0.6934 0.6938 0.7160; 0.8066 0.1938 0.2840; 0.6934 0.6938 0.2840"}}, "notes_on_the_results": {"doubts": ["In r²SCAN+rVV10, PBEsol and the LDA a vibration that carries a dipole is so soft that the static permittivity normal to the film is uncertain by more than 20%.", "The functionals differ more than twofold on the static permittivity normal to the film."]}, "run_times": ["a search with the learned potential PET-MAD, 2 runs (20 atoms): 82 to 101 s each on 16 vCPUs (AMD EPYC, Intel Xeon).", "PBEsol relaxation in VASP, 6 runs (20 atoms): 74 to 381 s each on 16 vCPUs (AMD EPYC, Intel Xeon).", "PBEsol forces on displaced atoms in VASP, 4 runs (20 atoms): 312 to 475 s each on 16 vCPUs (AMD EPYC, Intel Xeon).", "r²SCAN+rVV10 relaxation in VASP, 2 runs (20 atoms): 1,005 to 1,130 s each on 16 vCPUs (AMD EPYC).", "PBEsol permittivity and Born charges by perturbation theory in VASP, 3 runs (20 atoms): 522 to 528 s each on 16 vCPUs (AMD EPYC).", "r²SCAN+rVV10 forces on displaced atoms in VASP, 7 runs (20 atoms): 412 to 849 s each on 16 vCPUs (AMD EPYC, Intel Xeon).", "r²SCAN+rVV10 forces on a crystal that slides across the grid in VASP, 4 runs (20 atoms): 260 to 401 s each on 16 vCPUs (AMD EPYC, Intel Xeon).", "r²SCAN+rVV10 relaxation under constant forces in VASP (20 atoms): 1,014 s on 16 vCPUs (AMD EPYC).", "r²SCAN+rVV10 levels on a fine mesh in VASP (20 atoms): 290 s on 16 vCPUs (AMD EPYC).", "PBEsol relaxation under constant forces in VASP (20 atoms): 443 s on 16 vCPUs (AMD EPYC).", "PBEsol levels on a fine mesh in VASP, 3 runs (20 atoms): 135 to 240 s each on 16 vCPUs (AMD EPYC).", "LDA relaxation in VASP, 2 runs (20 atoms): 160 to 190 s each on 16 vCPUs (AMD EPYC).", "LDA forces on displaced atoms in VASP, 2 runs (20 atoms): 336 to 421 s each on 16 vCPUs (AMD EPYC).", "LDA permittivity and Born charges by perturbation theory in VASP (20 atoms): 480 s on 16 vCPUs (AMD EPYC).", "LDA relaxation under constant forces in VASP (20 atoms): 287 s on 16 vCPUs (AMD EPYC).", "LDA levels on a fine mesh in VASP (20 atoms): 104 s on 16 vCPUs (AMD EPYC).", "HSE06 single point in VASP, 2 runs (20 atoms): 480 to 523 s each on 32 vCPUs (AMD EPYC).", "dielectric-dependent hybrid single point in VASP (20 atoms): 318 s on 32 vCPUs (Intel Xeon).", "r²SCAN+rVV10 permittivity and Born charges in finite fields in VASP (20 atoms): 959 s on 32 vCPUs (AMD EPYC)."]}